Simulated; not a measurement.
{"material": "amorphous Si₉₃Zr₇ oxide", "nominal_atomic_percent": {"O": 66.67, "Si": 31.0, "Zr": 2.33}, "how_its_cells_were_made": "The learned potential PET-MAD-S 1.6 cooled 6 melts of about 100 atoms (starting temperature 4400 to 4500 K) at 96 to 99 K/ps, with its pressure corrected to DFT's, to 45% of their starting temperature, and then to 300 K in a few ps. VASP, in r²SCAN+rVV10 without spin, then relaxed each glass's atoms and volume at 0 K. Springs kept the hot anions from pairing. So fast a quench leaves more disorder than a real glass has, and the composition may really crystallise or unmix.", "cell": "Number 3 of 6. One cell's values scatter about the glass's.", "atoms_in_the_cell": {"O": 66, "Si": 31, "Zr": 2}, "structure": {"method": "A learned potential's quench, last relaxed in r²SCAN+rVV10 by our DFT code.", "cubic_cell_side_angstrom": 11.326, "positions_angstrom": {"O": [[9.02, 9.97, 6.07], [8.4, 1.0, 6.54], [8.15, 9.62, 10.99], [0.98, 4.31, 11.03], [2.66, 8.46, 4.17], [4.1, 0.15, 6.51], [4.9, 9.36, 3.03], [3.46, 0.93, 9.07], [5.36, 2.39, 9.85], [2.22, 11.24, 11.19], [8.53, 6.57, 2.83], [3.57, 5.08, 10.94], [0.59, 4.15, 5.27], [2.05, 2.22, 6.55], [3.59, 1.34, 2.19], [2.95, 2.55, 11.31], [9.74, 5.3, 9.11], [4.58, 5.93, 1.93], [6.54, 10.61, 1.44], [0.16, 10.86, 1.57], [8.93, 0.27, 1.37], [7.38, 9.96, 3.91], [5.24, 4.89, 5.92], [0.99, 1.48, 9.37], [2.28, 3.65, 2.19], [3.93, 2.1, 4.77], [2.36, 7.06, 0.56], [7.93, 7.82, 5.17], [4.94, 3.41, 1.42], [2.54, 7.98, 9.35], [10.45, 0.36, 7.96], [3.13, 11.0, 4.04], [4.81, 7.38, 11.08], [10.38, 0.41, 10.65], [1.96, 8.7, 6.76], [9.63, 4.43, 1.55], [0.88, 9.06, 11.19], [4.65, 5.98, 8.21], [0.4, 4.0, 7.82], [3.77, 7.02, 6.03], [5.62, 0.49, 3.61], [5.99, 4.23, 3.55], [6.8, 8.32, 9.08], [6.97, 2.97, 5.79], [2.71, 4.75, 6.72], [9.2, 3.6, 7.09], [10.1, 6.21, 4.96], [7.73, 5.33, 5.09], [7.26, 0.76, 10.66], [1.76, 10.41, 8.71], [4.52, 2.55, 7.37], [9.07, 6.49, 0.13], [0.38, 5.43, 3.0], [2.91, 3.57, 9.07], [7.03, 5.13, 1.26], [4.23, 9.39, 8.06], [5.95, 0.11, 8.45], [11.01, 2.06, 1.42], [2.52, 9.62, 1.86], [10.04, 2.67, 9.35], [1.22, 6.66, 5.29], [9.37, 7.94, 9.32], [6.3, 9.8, 6.34], [7.42, 2.32, 8.44], [8.4, 10.31, 8.51], [0.22, 6.8, 10.21]], "Si": [[9.11, 11.06, 7.27], [10.45, 0.64, 0.96], [8.2, 9.04, 9.49], [3.44, 2.79, 1.51], [3.6, 1.74, 6.31], [2.1, 0.37, 9.66], [1.47, 7.67, 10.68], [4.08, 5.59, 6.74], [5.22, 10.6, 7.28], [8.6, 6.51, 4.46], [6.52, 1.36, 9.37], [6.48, 4.34, 5.08], [1.44, 3.76, 6.6], [0.23, 5.6, 4.56], [2.38, 7.69, 5.53], [2.54, 9.15, 8.16], [3.31, 9.6, 3.27], [7.74, 10.99, 0.44], [2.47, 3.94, 10.59], [4.08, 0.94, 3.66], [1.44, 10.22, 0.85], [8.59, 5.63, 1.46], [7.65, 9.39, 5.39], [6.14, 10.42, 2.98], [10.19, 3.94, 8.34], [4.05, 2.44, 8.92], [10.74, 1.22, 9.31], [9.92, 6.6, 10.07], [3.83, 6.36, 0.56], [5.68, 4.7, 2.04], [7.99, 2.52, 6.95]], "Zr": [[5.0, 7.62, 9.19], [0.29, 3.96, 1.6]]}}, "density": {"method": "The volume that VASP's r²SCAN+rVV10 gave after the learned potential's quench.", "known_error": "It was 4% from the measured density (root mean square) in 45 oxide glasses and dense films.", "g_per_cm3": 2.41}, "thermal_conductivity": {"method": "Calculated by the harmonic theory of Allen and Feldman, in r²SCAN+rVV10 without spin, by our plane-wave PAW DFT code. That relaxed the cell's atoms again at its volume, to 0.003 eV/Å, and found its force constants by perturbation theory, at 500 eV and Γ. They were interpolated to 4×4×4 wavevectors, with the long-ranged forces of the Born charges. A mode's diffusivity sums its couplings to the others by the heat flux, and we gave that sum's delta function a Gaussian's standard deviation of 1.5 meV, which is four spacings of the lower half of the modes. The modes have Bose–Einstein statistics, and the structure is frozen at every temperature. Anharmonicity, the long free paths of sound waves, any electrons' heat and a film's interfaces are left out.", "known_error": "It usually reads low, and it failed its check on films. For about 55 bulk oxide glasses at room temperature, it gave a median 0.8 of the measured value, and 0.65 to 1.1 for eight in ten. About a quarter of those were measured as diffusivities, which we multiplied by our own heat capacities. For 19 oxide and nitride films the median was 0.8 too, but that range was 0.5 to 1.6, and it predicted the changes between one laboratory's films no better than assuming none. In–Zn and In–Ga–Zn oxides read 0.45 to 0.75, and no oxide of Hf or Zr could be checked. Other temperatures are nearly unchecked, and the cold values can be much lower still, as Si₃N₄'s was at 100 K.", "cautions": ["Some of these results are doubtful; see the notes after them."], "at_300_k_w_per_m_k": 0.921, "along_x_y_and_z_at_300_k_w_per_m_k": [1.01, 0.889, 0.862], "by_temperature_w_per_m_k": {"100 K": 0.464, "150 K": 0.645, "200 K": 0.768, "250 K": 0.856, "300 K": 0.921, "400 K": 1.01, "500 K": 1.07, "600 K": 1.1}, "notes_on_the_results": {"cautions": ["In this cell, some interpolated modes away from Γ are imaginary, and are left out."]}}, "dielectric_response": {"method": "Perturbation theory in r²SCAN+rVV10 by our DFT code, on a shifted 2×2×2 mesh, with the ions' part from the harmonic modes at Γ. One soft mode can dominate that part in a cell.", "known_error": "These weren't themselves checked against measurements. In 356 oxide cells both constants were a median 2% above those of a method in VASP, whose static constant erred by about 25% against measured oxides. That one was 1.6 to 1.8 times too high for five of nine films with much La or Zr, and only 0.4 to 0.6 of the four highest measured constants, those of Nb₂O₅, SrTa₂O₆, LaLuO₃ and a bismuth borate.", "electronic_dielectric_constant": 2.27, "static_dielectric_constant": 4.34, "mean_born_charges_e": {"O": -1.67, "Si": 3.29, "Zr": 4.15}}, "run_times": ["r²SCAN+rVV10 relaxation, perturbation theory with a field and Allen–Feldman sums in our DFT code (99 atoms): 400 s on 16 vCPUs (AMD EPYC)."]}